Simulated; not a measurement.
{"material": "Pmc2₁ ScAlN₂(110) on Fm-3m Al(110)", "what": "A dielectric film's permittivity, and the inverse capacitance of its ideal interface, calculated in r²SCAN+rVV10", "check_against_measurements": "The interface capacitance from this method failed its check against measurements, so it is only an ideal, abrupt interface's and shouldn't be taken for a real device's. On six measured capacitors it did worse than guessing, being about 60 m²/F too low for two of amorphous Al₂O₃, for which sapphire stood in, and from 7 too low to 9 too high for the others. The permittivities were far better than guessing, but also missed the bars that were set beforehand: the static one through a few crystals with soft modes, and the electronic one narrowly.", "cell": {"method": "Both lattices are from r²SCAN+rVV10 in VASP, and the electrode is strained to fit the film. This is the pair's smallest fit, whose faces needn't be those that would grow. The learned potential PET-MAD, with D3's dispersion, relaxed 32 placings and chose the endings and how the two lie. r²SCAN+rVV10 in our DFT code then relaxed the stack to 0.01 eV/Å, within any symmetry that it nearly had, and with the electrode's last 3 Å held where that potential left it. The DFT runs have no spin. It wasn't searched for unstable modes, and nothing tests whether the two would react.", "film": {"bulk_lattice_lengths_A": [3.322, 5.916, 4.934], "atoms": 64, "thickness_between_outer_atoms_A": 21.4, "plane_at_the_interface_before_relaxing": "2 N and 1 Al and 1 Sc"}, "electrode": {"bulk_lattice_lengths_A": [3.978, 3.978, 3.978], "atoms": 21, "thickness_between_outer_atoms_A": 8.7, "plane_at_the_interface_before_relaxing": "3 Al", "strain_in_the_plane": "+1.3% and −1.5%"}, "shortest_distance_across": "1.88 Å, from the electrode's Al to the film's N"}, "warnings": ["The film is one ordered cell that stands in for an alloy, and its face is named on that cell's axes."], "definitions": "The permittivity is along the film's normal. For a film of thickness t, 1/C per area is t/(ε ε₀) plus this one interface's inverse capacitance, and a capacitor's other interface adds its own. t counts from where the film would begin if all its atoms had the density of its middle, and each Å by which that plane is moved into the film adds 11.29/ε m²/F. A negative value only means that the film acts thinner than t. The added oxide thickness is the same quantity in Å of SiO₂. The electrode's imperfect screening is included. A small part of that, the Fermi level's rise within its bands, was worked out from its levels outside the program. Here t counts from 0.85 Å above the electrode's highest atom. Our DFT code's own output counts t from the input's dielectric_boundary, midway between the two sides, and lacks that small part, so it prints another value.", "with_relaxed_ions": {"method": "r²SCAN+rVV10, on 5×4 k-points with 0.15 eV of Gaussian smearing. A charged sheet over the film draws in 3×10¹² holes per cm², and the values come from a straight line through the potential's change in the film. The ions relax in its field, at 0 K, with the film free along its normal and in shear but clamped in its plane. Constant forces cancel those that the first relaxation left. Electrons were tried first, with frozen ions, and gave no value.", "program": "Our DFT code (PAW, 500 eV)", "known_error": "The permittivity was a median of 4% from measurements at room temperature, on 39 crystals, but four of the five measured above 30 came out 18 to 110% too high. The inverse capacitance failed its check, and in trials on about 40 stacks a thicker film, a tighter relaxation or an electrode's finer k-mesh moved it by up to 0.8 m²/F, but for one that then fell into another structure.", "warnings": ["Some of these results are doubtful; see the notes after them."], "errors_from_the_lines_bend_and_any_leak_alone": {"permittivity": 0.04, "inverse_capacitance_m2_per_F": 0.05}, "static_permittivity": 10.3, "inverse_interface_capacitance_m2_per_F": -0.4, "added_oxide_thickness_A": -0.1, "notes_on_the_results": {"warnings": ["The gate stack's results may be far off because 1.9% of the carriers leaked into the film. Try fewer carriers or a smaller smearing width. If the film atoms closest to the channel are conducting, move dielectric_boundary past them."]}}, "with_frozen_ions": {"method": "r²SCAN+rVV10, on 5×4 k-points with 0.15 eV of Gaussian smearing. A charged sheet over the film draws in 3×10¹² holes per cm², and the values come from a straight line through the potential's change in the film. The ions are frozen. Electrons were tried first, with frozen ions, and gave no value.", "program": "Our DFT code (PAW, 500 eV)", "known_error": "The permittivity was 5% too high on average, against 36 measured crystals. This inverse capacitance wasn't compared with measurements. A k-mesh twice as fine moved it by up to 0.3 m²/F on ten electrodes. VASP repeated it within 0.5 on five of the six stacks that had a value in both codes.", "warnings": ["Some of these results are doubtful; see the notes after them."], "errors_from_the_lines_bend_and_any_leak_alone": {"permittivity": 0.007, "inverse_capacitance_m2_per_F": 0.03}, "electronic_permittivity": 5.37, "inverse_interface_capacitance_m2_per_F": -0.6, "added_oxide_thickness_A": -0.2, "notes_on_the_results": {"warnings": ["The gate stack's results may be far off because 2.0% of the carriers leaked into the film. Try fewer carriers or a smaller smearing width. If the film atoms closest to the channel are conducting, move dielectric_boundary past them."]}}, "bulk_crystal": {"method": "The dielectric response of the film's bulk crystal in r²SCAN+rVV10, along the film's normal, at 0 K and in a fixed cell", "program": "our DFT code", "known_error": "Against measurements, the electronic value was 5% too high on average (41 crystals). The static one was a median of 5% off (43), but up to 60% too high where a mode is soft, and over three times too high in rutile.", "pressure_at_this_lattice_GPa": -0.7, "static_permittivity": 10.3, "electronic_permittivity": 5.37}, "structure": {"about": "As relaxed above. The first 64 atoms are the film's.", "cell_in_the_plane_A": [[4.934, 0.0], [0.0, 6.784]], "symbols": "N Sc Al N N Al Sc N N Sc Al N N Al Sc N N Sc Al N N Al Sc N N Sc Al N N Al Sc N N Sc Al N N Al Sc N N Sc Al N N Al Sc N N Sc Al N N Al Sc N N Sc Al N N Al Sc N Al Al Al Al Al Al Al Al Al Al Al Al Al Al Al Al Al Al Al Al Al", "positions_A": "4.49 3.14 37.64; 2.53 3.07 37.82; 2.67 6.41 37.34; 4.41 6.31 37.69; 1.94 4.81 36.90; 0.05 4.76 36.85; 4.93 1.29 36.83; 2.16 1.30 36.73; 4.61 4.78 34.89; 2.46 4.68 34.87; 2.57 1.27 34.81; 4.44 1.15 34.80; 1.98 6.48 34.00; 0.09 6.39 33.93; 4.93 2.91 33.90; 2.16 2.87 33.84; 4.63 6.40 32.02; 2.47 6.36 32.01; 2.57 2.89 31.94; 4.45 2.79 31.91; 1.98 1.33 31.09; 0.10 1.24 31.04; 4.94 4.55 31.00; 2.16 4.52 30.97; 4.63 1.25 29.13; 2.47 1.21 29.11; 2.57 4.52 29.07; 4.45 4.42 29.02; 1.98 2.97 28.20; 0.10 2.88 28.15; 4.94 6.19 28.10; 2.16 6.14 28.08; 4.63 2.88 26.25; 2.47 2.84 26.22; 2.56 6.15 26.18; 4.45 6.06 26.12; 1.98 4.61 25.31; 0.10 4.51 25.26; 4.94 1.04 25.21; 2.16 1.00 25.19; 4.62 4.51 23.36; 2.47 4.47 23.33; 2.56 1.00 23.29; 4.44 0.91 23.23; 1.98 6.24 22.42; 0.09 6.14 22.38; 4.93 2.67 22.31; 2.16 2.62 22.29; 4.62 6.13 20.49; 2.46 6.11 20.43; 2.55 2.63 20.38; 4.44 2.55 20.33; 1.98 1.09 19.49; 0.09 0.96 19.52; 4.91 4.32 19.41; 2.14 4.26 19.41; 4.60 0.91 17.66; 2.43 0.97 17.47; 2.52 4.28 17.51; 4.39 4.19 17.41; 1.85 2.78 16.59; 0.00 2.54 16.76; 4.90 5.96 16.40; 2.13 5.88 16.56; 1.01 3.48 6.00; 0.19 5.74 7.32; 2.66 5.74 8.80; 0.20 5.74 10.20; 2.65 5.75 11.61; 0.17 5.72 13.28; 2.48 5.81 14.66; 2.66 5.74 6.00; 1.84 1.22 7.32; 4.31 1.22 8.80; 1.84 1.23 10.19; 4.32 1.21 11.61; 1.84 1.14 13.00; 4.28 1.38 14.32; 4.30 1.22 6.00; 3.48 3.48 7.32; 1.02 3.48 8.80; 3.50 3.47 10.18; 1.02 3.50 11.68; 3.53 3.61 13.02; 1.66 3.07 14.75"}, "run_times": ["structure search with the learned potential PET-MAD and D3 (85 atoms): 220 s on 16 vCPUs (AMD EPYC).", "r²SCAN+rVV10 relaxation of the stack in our DFT code (85 atoms): 119 s on 16 vCPUs (AMD EPYC).", "r²SCAN+rVV10 gating of the stack with frozen ions in our DFT code, 2 runs (85 atoms): 250 to 277 s each on 16 vCPUs (AMD EPYC).", "r²SCAN+rVV10 gating of the stack with relaxed ions in our DFT code (85 atoms): 1,021 s on 16 vCPUs (AMD EPYC).", "r²SCAN+rVV10 dielectric response of the bulk crystal in our DFT code (8 atoms): 21 s on 16 vCPUs (AMD EPYC)."]}